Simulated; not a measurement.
{"formula": "C10H8I3N2Sb", "space_group": "P-1", "property": "band gap under pressure", "method": {"name": "r²SCAN+rVV10, from cells of slightly less and more volume with the shape and atoms relaxed, at 0 K", "program": "dft", "known_error": "In our tests of r²SCAN on nine mostly stiff crystals without moments, the gap's dE/d ln V was on average 1.0 eV from the measured one and its dE/dP 7 meV per GPa, though a soft crystal's error per GPa can be many times that."}, "notes": ["Its molecules, chains or layers are only weakly bound to one another, so the modulus, and any slope per GPa, is rough.", "The slopes leave out spin–orbit coupling, which can change them.", "The remaining notes are on the crystal's structure and ground state.", "The gap in r²SCAN+rVV10 is typically 20 to 30% too narrow, by our tests.", "With spin–orbit coupling a gap in r²SCAN+rVV10 is usually too narrow, so it needn't be nearer the real one than the gap without."], "values": {"gap_slope_with_pressure_meV_per_GPa": -181, "gap_slope_with_log_volume_eV": 2.16, "least_direct_gap_slope_with_log_volume_eV": 1.86, "hydrostatic_bulk_modulus_GPa": 11.9}, "structure": {"cell": {"a": 7.597, "b": 10.021, "c": 10.783, "alpha": 117.72, "beta": 90.38, "gamma": 95.56}, "sites": [["N", "2i", 0.1361, 0.1234, 0.2861], ["N", "2i", 0.2725, 0.3111, 0.7473], ["H", "2i", 0.068, 0.7641, 0.7326], ["H", "2i", 0.095, 0.3359, 0.6155], ["H", "2i", 0.1297, 0.4493, 0.271], ["H", "2i", 0.2939, 0.5303, 0.588], ["H", "2i", 0.319, 0.5083, 0.1394], ["H", "2i", 0.3564, 0.0261, 0.3051], ["H", "2i", 0.4292, 0.7715, 0.6898], ["H", "2i", 0.4668, 0.3003, 0.8763], ["Sb", "2i", 0.0546, 0.0979, 0.7367], ["C", "2i", 0.0746, 0.2406, 0.279], ["C", "2i", 0.186, 0.3589, 0.2804], ["C", "2i", 0.226, 0.3749, 0.6686], ["C", "2i", 0.3113, 0.1227, 0.2995], ["C", "2i", 0.3376, 0.4835, 0.654], ["C", "2i", 0.3692, 0.3571, 0.2898], ["C", "2i", 0.4309, 0.2378, 0.3034], ["C", "2i", 0.4329, 0.3543, 0.8139], ["C", "2i", 0.4469, 0.5388, 0.1964], ["C", "2i", 0.4934, 0.4722, 0.2784], ["I", "2i", 0.1417, 0.7085, 0.0293], ["I", "2i", 0.242, 0.8614, 0.4801], ["I", "2i", 0.288, 0.0599, 0.9177]], "relaxed_in": "r²SCAN+rVV10", "starting_structure": "a measured one from the Crystallography Open Database"}, "ground_state": {"method": "r²SCAN+rVV10", "program": "dft", "energy_above_hull_meV_per_atom": 220, "band_gap_eV": 1.7, "band_gap_with_spin_orbit_eV": 1.59, "magnetic_order": "none"}, "notes_on_the_results": {"notes": ["With 2% less and more volume (steps of 0.02 in ln V), and the shape and atoms relaxed, the pressure changes by +0.26 and −0.22 GPa, which is a bulk modulus of 11.9 GPa. Each 1% of volume changes a by 0.37%, b by 0.20% and c by 0.21%, and the angles too.", "The r²SCAN+rVV10 gap changes by −44 meV when squeezed and by +43 meV when stretched, so dE/d ln V is 2.16 eV and dE/dP is −180.9 meV per GPa.", "The least direct gap changes by −38 meV when squeezed and by +37 meV when stretched, so its dE/d ln V is 1.86 eV and its dE/dP is −156.0 meV per GPa."]}, "run_times": {"this_property": ["r²SCAN+rVV10 relaxation in a fixed cell, 11 runs (48 atoms, 60 k-points): from 20 s (1 step) to 2.9 min (7 steps) on 16 vCPUs, summing to 14 min.", "r²SCAN+rVV10 single point with band energies, 3 runs (48 atoms, 18 k-points, bands at 66 k-points): 16 to 25 s each on 16 vCPUs (AMD EPYC), summing to 66 s.", "Together these used 4.0 vCPU-hours."]}}